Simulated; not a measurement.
{"material": "rock-salt BeO, stress-free", "wanted": "its energy against competing phases", "series": ["rock-salt MO, stress-free: M changes"], "method": "Plane-wave PAW DFT in VASP 6.6.1 (a patched build, r10), at 0 K and without spin, in a neutral periodic cell, Be₈O₈. It has a cutoff of 600 eV, mostly the GW potentials, a correction for Pulay stress, and 32 k-points, moved a quarter of a step off Γ. The learned potential PET-MAD searched for distortions from 35 shaken starts, and PBEsol relaxed its lowest minimum. Each functional relaxed the atoms and the lattice itself, and went on downhill wherever a vibration at Γ was unstable, alone or with a strain, whose stiffness was taken from the learned potential. So only distortions with this cell's period were tried. PBEsol then relaxed the cell again from the forms into which a field of 1 MV/cm, in any functional, had switched it while storing under a quarter of its work, and from the lowest minimum of at least eight more searches, each four times as long as the first and from another seed. The forms that the field gave in r²SCAN+rVV10 were also relaxed in their own functional. None ended in another form of this phase that was clearly lower. Lower forms may remain. Each other phase has its own search and relaxations, in a cell and on a k-mesh of its own. The wurtzite cell had no test of its vibrations in DFT. HSE06's energies are for the r²SCAN+rVV10 structures, as PBEsol's on a fine k-mesh plus the hybrid's change from it on a coarse one.", "definitions": "A formula unit is that of the undoped host, BeO, with its share of any added or missing atoms. Energies have no zero-point or thermal part, and no surfaces. A cell's framework is the bonds of the cations on Be's sites, up to 1.3 times each one's mean length. The cell counts as its phase while it keeps most of the ideal framework's bonds, gains few others, and keeps roughly its shape, so it may be tilted, distorted, or rebuilt around a dopant. Coordinations are Hoppe's effective ones. Wurtzite includes its flattened form, in which each atom has five bonds.", "known_errors": ["Against measurements, where the first method is judged by marks that were set beforehand.", "Whether (Be,Mg)O films grow as rock salt or as wurtzite, in r²SCAN+rVV10, PBEsol, the LDA and HSE06: it's right in 2, 2, 2 and 2 of 2 (mark 100%). That passes.", "In four cases, finer k-meshes moved these energies by up to 1.5 meV per formula unit (6% of that difference), and HSE06's by up to 4 meV (1% of that one).", "The learned potential slightly favours polar forms. Of the first 135 cells that were searched again from another seed, two ended lower, by 1 and 4 meV per formula unit. "], "doubts": ["Some of these results are doubtful; see the notes after them."], "the wurtzite phase's energy over the rock-salt one's, in meV per formula unit": {"PBEsol": -853.3, "LDA": -869.1, "methods_agree_on_the_sign": "yes"}, "each_phase_in_r²SCAN+rVV10": {"rock-salt": {"no_value": {"r²SCAN+rVV10": "It's a saddle, from which it falls into another structure."}, "space_group": "Fm-3m", "a_b_c_A": [3.62, 3.62, 3.62], "volume_per_formula_unit_A3": 11.86, "mean_bond_A_and_coordination": {"Be": [1.81, 6.0]}, "framework's_bonds": {"ideal": 48, "lost": 0, "new": 0}, "largest_shift_from_an_ideal_site_A": 0.0, "HSE06_gap_eV": 10.31}, "wurtzite": {"space_group": "P6_3mc", "a_b_c_A": [2.691, 2.691, 4.37], "volume_per_formula_unit_A3": 13.7, "mean_bond_A_and_coordination": {"Be": [1.645, 4.0]}, "framework's_bonds": {"ideal": 16, "lost": 0, "new": 0}, "largest_shift_from_an_ideal_site_A": 0.03, "HSE06_gap_eV": 9.6}}, "notes_on_the_results": {"doubts": ["From one start PBEsol relaxed the rock-salt cell into another structure, 86 meV per formula unit lower.", "From some starts the learned potential relaxed the rock-salt cell into another structure, which it put about 986 meV per formula unit lower, so that cell is probably only metastable."]}, "run_times": ["a search with the learned potential PET-MAD, 2 runs (8 to 16 atoms): 34 to 84 s each on 16 vCPUs (AMD EPYC).", "a search with the learned potential PET-MAD, 8 runs (16 atoms): 61 to 105 s each on 32 vCPUs (AMD EPYC, Intel Xeon).", "PBEsol permittivity and Born charges by perturbation theory in Quantum ESPRESSO (16 atoms): 197 s on 16 vCPUs (AMD EPYC).", "PBEsol forces on displaced atoms in Quantum ESPRESSO, 3 runs (16 atoms): 71 to 75 s each on 16 vCPUs (AMD EPYC, Intel Xeon).", "a relaxation with the learned potential PET-MAD (16 atoms): 37 s on 8 vCPUs (AMD EPYC)."]}